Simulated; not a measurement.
{"material": "amorphous Fe₆₈B₂₇Al₅", "nominal_atomic_percent": {"Al": 5.0, "B": 27.0, "Fe": 68.0}, "how_its_cells_were_made": "The learned potential PET-OMat-S 1.0 cooled 4 melts of about 100 atoms (starting temperature 2300 to 2500 K) at 64 to 69 K/ps, with its pressure corrected to DFT's, to 45% of their starting temperature, and then to 300 K in a few ps. VASP, in r²SCAN at one k-point, with collinear spin from a ferromagnetic start, then relaxed each glass's atoms and volume at 0 K. So fast a quench leaves more disorder than a real glass has, and the composition may really crystallise or unmix.", "cell": "Number 2 of 4. One cell's values scatter about the glass's.", "atoms_in_the_cell": {"Al": 5, "B": 27, "Fe": 68}, "structure": {"method": "A learned potential's quench, relaxed in r²SCAN by VASP.", "cubic_cell_side_angstrom": 10.049, "positions_angstrom": {"Al": [[6.14, 0.92, 4.78], [0.78, 0.09, 0.53], [7.09, 1.9, 7.78], [1.81, 6.72, 6.02], [3.77, 8.25, 6.8]], "B": [[5.12, 5.78, 9.09], [6.19, 8.47, 6.88], [5.64, 1.26, 2.37], [7.88, 9.59, 0.64], [0.86, 1.25, 8.74], [7.46, 6.1, 5.47], [0.03, 7.39, 7.6], [7.05, 7.81, 2.88], [0.35, 8.98, 3.84], [1.36, 2.71, 8.01], [0.74, 7.84, 1.05], [1.92, 2.78, 4.09], [3.45, 3.09, 1.63], [9.87, 4.77, 2.82], [8.26, 5.7, 0.33], [2.24, 8.4, 0.35], [1.93, 9.44, 6.24], [0.28, 0.41, 2.84], [2.94, 2.17, 5.46], [2.44, 5.92, 3.86], [4.49, 4.74, 6.35], [9.51, 4.02, 6.04], [6.65, 4.48, 2.84], [9.2, 9.04, 7.74], [3.62, 8.86, 1.26], [9.36, 4.26, 9.89], [2.43, 5.47, 0.63]], "Fe": [[9.5, 6.11, 5.89], [1.39, 4.34, 9.42], [7.21, 2.43, 3.21], [0.83, 4.66, 4.58], [4.25, 9.89, 3.09], [8.81, 0.39, 4.29], [4.15, 6.42, 4.94], [4.24, 5.01, 2.7], [3.78, 0.27, 5.38], [8.28, 6.19, 2.38], [4.92, 7.64, 2.49], [3.16, 3.46, 7.49], [8.35, 3.84, 1.66], [0.15, 2.56, 0.51], [1.9, 9.2, 2.36], [1.48, 0.68, 4.61], [5.51, 9.46, 0.62], [7.71, 4.57, 6.9], [0.47, 6.84, 3.56], [3.98, 6.94, 0.31], [5.24, 0.15, 7.38], [5.61, 4.19, 7.91], [5.65, 8.47, 4.84], [9.93, 2.62, 3.39], [1.18, 9.1, 8.25], [4.88, 2.44, 6.3], [9.16, 7.91, 9.64], [5.31, 7.84, 8.64], [2.39, 6.89, 2.02], [0.23, 5.74, 1.04], [4.08, 2.34, 3.59], [6.14, 5.45, 0.98], [5.96, 4.17, 4.97], [9.31, 5.65, 8.46], [6.81, 1.46, 0.43], [8.77, 1.13, 1.74], [1.88, 1.75, 2.23], [2.61, 1.06, 7.32], [7.04, 7.66, 0.82], [7.77, 9.87, 6.41], [3.48, 9.58, 9.18], [10.04, 0.77, 6.85], [7.33, 3.71, 9.53], [6.29, 6.22, 3.82], [3.45, 5.88, 7.82], [0.12, 8.6, 5.84], [4.85, 2.02, 8.96], [3.96, 4.23, 9.98], [2.6, 8.34, 4.42], [8.36, 4.58, 4.25], [5.58, 3.18, 1.53], [2.47, 2.2, 9.75], [8.29, 7.92, 4.48], [9.16, 8.64, 2.12], [1.61, 6.84, 9.11], [8.97, 0.66, 9.11], [9.41, 3.06, 8.08], [7.05, 6.26, 8.83], [1.12, 4.76, 7.17], [6.96, 9.76, 2.62], [7.97, 7.47, 7.07], [4.0, 1.16, 1.1], [7.17, 9.25, 8.72], [3.13, 4.23, 5.01], [1.9, 4.27, 2.4], [0.99, 2.68, 5.96], [8.27, 2.36, 5.58], [5.77, 6.39, 6.66]]}}, "density": {"method": "The volume that VASP's r²SCAN gave after the learned potential's quench.", "known_error": "Against 31 measured amorphous metals it was 3% high on average, and its root-mean-square error in a change was 9%.", "g_per_cm3": 6.91}}